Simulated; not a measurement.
{"film": "amorphous In–Ga–Zn oxide (In:Ga:Zn = 1:4:1)", "defect": "an oxygen vacancy", "method": "Plane-wave PAW DFT in VASP 6.6.1, with the potentials In_d, Ga_d_GW, Zn, O and H, at 450 eV, in a periodic amorphous cell of about 72 metal atoms, made self-consistent at the one k-point (¼, ¼, ¼). Each run begins with a rough one in PBEsol, which in a charged cell gives a BRMIX warning, as it starts from neutral atoms. Every run is a single point at a structure that r²SCAN relaxed in our DFT code, in a cell that a learned potential had quenched. A defect's structure is a minimum from a search about one site. It needn't be the lowest there, nor its charge the stable one. The cell has one defect for about 100 O, and a uniform background cancels any charge. Its O are matched to the perfect film's by the least movement, which also names any vacant site, and a distance from the defect is from the nearest of that site and its H. r²SCAN and LAK are meta-GGAs, and HSE06 is a screened hybrid. A shift is a core electron's binding energy, as XPS sees it, less its element's mean in the perfect cell. An initial-state shift has no hole, and is that of the depth of r²SCAN's 1s level, for the metals too. A shift with the hole comes from the cost in total energy of taking an electron from one atom's O 1s, In 3d, Ga 2p or Zn 2p shell and out of the cell, while the valence electrons relax, without spin, and the atoms and the other core electrons are held. That cost less the 1s level's depth is set against its mean over eight O, or two atoms of that metal, drawn at random from the perfect cell, and the difference is added to the initial-state shift. A defect's cell is aligned with the perfect one on the levels of the half of the atoms that lie furthest from the defect. The atoms described are any hydroxyl's O, the nearest metal to any H on metal and, where electrons are trapped, the nearby metal or pair of metals whose spheres gain most s electrons in r²SCAN. Beside an H, those must also match the metals that hold the electrons in our DFT code. If that leaves no O or no metal, the most changed one is added, which is that within 4 Å whose 1s level the defect moves most, up or down. In, Ga and Zn count as bonded to O within 2.65, 2.35 and 2.5 Å, and to H within 2.45, 2.2 and 2.25, and H to O within 1.3.", "film's_making": "The film is modelled by 8 cubic, periodic and stoichiometric cells of 174 atoms, with no surface and no hydrogen of their own. A learned potential cooled each from a melt, at 10 K/ps from 1,900 to 700 K, at no pressure. r²SCAN relaxed the cells to zero pressure, though a cube keeps a shear stress of about 1 GPa, and aged them: it put a vacancy (neutral, and +2) or a proton at each O, or a hydride beside each metal atom, relaxed, undid that and relaxed again, and kept any form that was over 0.04 eV lower with no O–O or metal–metal bond. A wider search can still find lower ones. A sputtered or ALD film isn't made so, and its structure may differ.", "known_errors": "An initial-state shift can have the wrong sign beside a defect: in our first 450 or so defects, r²SCAN's hole added 0.4 to 1.0 eV at a hydroxyl, and took 0.3 to 1.0 eV from a metal with trapped electrons, 0.2 ± 0.1 from a hydride's metal and 0.1 ± 0.2 from an O beside a vacancy. Beside a charged defect that was alone, with no free carriers, the shifts would be roughly 0.2 eV higher for each positive charge and lower for each negative one, which can be 100% of them, and that isn't added. The few drawn atoms leave the zero of the shifts with a hole unsure by about 0.04 eV, or 8% of a shift of 0.5 eV. In five defects' cells, a cutoff of 600 eV or four k-points moved r²SCAN's shifts by at most 0.01 eV, or 2% of their mean size. Between gases, such shifts were within about 5% of those of PySCF with all electrons, though each metal had only two or three gases. No larger cell was tried, and no second code has repeated a film.", "lab_check": "Against hydroxyls' measured O 1s shifts in eight crystalline hydroxides and oxyhydroxides, r²SCAN's were 14% (0.16 eV) off on average, mostly too small, which passes our bar of 25%. LAK's and HSE06's were 12% off. In amorphous InGaZnO₄, ZnGa₂O₄ and ZnAl₂O₄, seven separations of O 1s from a metal's line, less the same in that metal's own oxide, were 92% (0.23 eV) off in r²SCAN, which misses that bar, though the sources themselves scatter by 0.1 to 0.3 eV. The shifts of metal–metal bonds in GaSe and InSe had the right sign and were 33% too small, but are too few for a test. No shift at a vacancy or a hydride was checked.", "series": "XPS shifts: oxygen vacancies in amorphous In–Ga–Zn oxide (In:Ga:Zn = 1:4:1)", "cell": {"name": "cell 8, site 169", "atoms_with_no_defect": "In12 Ga48 Zn12 O102", "side_Å": 12.8, "film's_density_g/cm³": 5.53}, "charge": "0", "metals_about_the_vacant_site_in_the_perfect_film": "InGa2Zn", "atoms_within_4_Å_of_the_defect_or_described_below,_by_their_numbers_in_this_cell,_xyz_in_Å": "the vacant site: 0.00 0.00 0.00; Ga 58: -0.85 -0.51 -1.15; Zn 62: 1.58 -0.71 -0.48; In 5: -1.20 -1.29 1.51; O 83: -2.44 -0.37 0.08; Ga 36: 0.46 2.74 0.32; O 95: -1.09 2.37 1.28; O 92: 2.44 -0.95 1.33; O 149: 0.62 2.44 -1.53; O 124: 1.76 1.97 1.35; O 97: -1.35 -2.30 -1.44; O 165: 2.72 0.74 -1.13; O 155: 0.37 -1.04 2.88; O 85: 0.31 -2.95 0.91; Zn 71: 1.42 0.66 2.73; O 127: -1.32 0.17 -2.90; O 125: 1.75 -2.26 -1.64; Ga 39: -0.66 1.96 -2.84; O 171: -2.12 2.30 -1.66; O 104: -2.20 0.15 2.88; Ga 45: 3.29 1.71 0.31; Ga 22: 1.66 -2.51 2.20; In 9: 0.21 -3.68 -1.09; Ga 51: 2.27 1.80 -2.62", "atoms": [{"line": "O 1s of atom 171", "is": "the most changed O within 4 Å", "neighbours_(and_how_many_O_each_metal_has)": "Ga at 1.91 Å (5 O), In at 2.06 Å (5 O), In at 2.15 Å (5 O)", "from_the_defect_Å": 3.54, "in_the_perfect_film": "Ga at 1.99 Å (5 O), Ga at 2.00 Å (5 O), In at 2.11 Å (5 O)", "moved_from_there_Å": 0.68, "initial-state_shift_in_r²SCAN_eV": -1.03, "of_which_the_change_from_the_perfect_film_eV": -0.54, "shift_with_the_hole_eV": {"r²SCAN": -1.23, "LAK": -1.24, "HSE06": -1.23}}, {"line": "Ga 2p of atom 58", "is": "a metal with a share of the trapped electrons", "neighbours": "O at 1.88, 1.93 and 2.01 Å; nearest metal Zn at 2.54 Å", "from_the_defect_Å": 1.52, "in_the_perfect_film": "O at 1.88, 1.92, 1.95, 1.97 and 1.99 Å; nearest metal Ga at 2.79 Å", "moved_from_there_Å": 0.68, "s_electrons_gained_in_r²SCAN": 0.18, "initial-state_shift_in_r²SCAN_eV": 0.0, "of_which_the_change_from_the_perfect_film_eV": -0.18, "shift_with_the_hole_eV": {"r²SCAN": -0.49, "LAK": -0.5, "HSE06": -0.52}}], "other_atoms_within_4_Å": {"columns": "the atom (and its neighbours), its distance from the defect in Å, its initial-state shift in r²SCAN, and the change in that from the perfect film, in eV", "rows": ["Zn 62 (3 O, was 4 O) 1.80 0.15 0.53", "In 5 (5 O, was 6 O) 2.32 0.22 0.25", "O 83 (InGa2, was In2Ga2) 2.46 0.08 0.01", "Ga 36 (4 O) 2.80 0.42 0.23", "O 95 (InGa2) 2.91 0.28 0.36", "O 92 (Ga2Zn2) 2.94 -0.37 0.02", "O 149 (Ga3Zn) 2.95 0.28 0.17", "O 124 (Ga2Zn) 2.97 0.28 0.19", "O 97 (InGa2) 3.03 -0.47 -0.05", "O 165 (Ga2Zn) 3.04 -0.32 0.08", "O 155 (In2GaZn) 3.09 -0.13 0.16", "O 85 (In2Ga2) 3.10 -0.12 0.04", "Zn 71 (5 O) 3.14 0.20 0.11", "O 127 (Ga3) 3.19 0.41 0.07", "O 125 (InGaZn) 3.29 -0.62 -0.09", "Ga 39 (5 O) 3.52 -0.16 -0.10", "O 104 (In3Ga) 3.62 0.18 0.20", "Ga 45 (4 O) 3.72 -0.01 0.17", "Ga 22 (6 O) 3.73 -0.01 0.03", "In 9 (6 O) 3.85 -0.51 -0.03", "Ga 51 (5 O) 3.90 0.06 0.04"]}, "initial-state_shifts_in_r²SCAN_of_the_cell's_101_O": {"mean_change_from_the_perfect_film_of_the_13_within_4_Å_eV": 0.05, "greatest_eV": {"here": 0.92, "at_the_same_sites_in_the_perfect_film": 0.79}, "number_over_+0.8_eV": {"here": 1, "at_the_same_sites_in_the_perfect_film": 0}}, "mean_seconds_for_one_hole_on_16_vCPUs,_with_the_last_two_starting_from_r²SCAN's_orbitals": {"the start in PBEsol": 298, "r²SCAN": 472, "LAK": 510, "HSE06": 2931}, "run_times": ["r²SCAN ground state, with core levels and field gradients, in VASP, 2 runs (173 to 174 atoms): 725 to 799 s each on 16 vCPUs (AMD EPYC, Intel Xeon).", "single points with a core hole in r²SCAN, then LAK, then HSE06, in VASP, 2 runs (173 atoms): 3,589 to 4,836 s each on 16 vCPUs (AMD EPYC).", "LAK ground state, with core levels and field gradients, in VASP (173 atoms): 820 s on 16 vCPUs (AMD EPYC).", "HSE06 ground state, with core levels and field gradients, in VASP (173 atoms): 3,080 s on 16 vCPUs (AMD EPYC)."]}